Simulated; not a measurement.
{"material": "amorphous Si₀.₆Ti₀.₄O₁.₂₂N₀.₅₂ on GaN", "family": "amorphous insulators on GaN and silicon carbide", "design": {"channel": "GaN", "host": "Si", "guest": "Ti", "share": 0.4, "nitrogen": 0.3}, "what": "one periodic stack of amorphous Si₀.₆Ti₀.₄O₁.₂₂N₀.₅₂ and GaN(0001), with two interfaces", "formula": "Ga120Ti18H18N146O60Si27", "method": "Quenched from the melt with the learned potential PET-MAD, and partly relaxed in r²SCAN with the channel's inner planes held. The barriers use this stack's line-up, HSE06 edges for the channel, and dielectric-dependent PBE0 edges for the vibrating glass. The channel is two mirrored halves, whose backs are capped with hydrogen and face each other across a gap.", "check_against_measurements": {"summary": "Barriers for holes were compared with 18 photoemission values from three groups, mostly of simple oxides on GaN. A change of insulator within one group's values was 0.63 eV off, against 1.03 eV for predicting no change, but among the metal oxides alone it was hardly better than predicting no change. Barriers for electrons failed the same check (1.6 eV off, no better than no change), and oxynitrides, the interface's own dipole and the other properties are unchecked.", "properties": {"barrier for holes": {"bar": "missed, with an error in a change of 0.63 eV, where 0.5 was allowed and predicting no change gives 1.03", "least_change_taken_as_resolved": "0.65 eV"}}, "failed": {"barrier for electrons": "an error in a change of 1.63 eV, against a bar of 0.50 and 1.60 for predicting no change"}}, "known_limit": "Against 12 measured cases on GaN and SiC, ten of this method's conduction edges were within about 0.8 eV, as often high as low. MgO's was about 3 eV too low, and that of an oxide of Al and Ti 1.5 eV too high. So a change in the barrier for electrons between insulators was no better than predicting none.", "caveats": ["By our own rule, a cell is partly crystallised if its cations' strongest Bragg peak is over half a perfect crystal's. Glassy ones have 0.15 to 0.4 of it, and some lie between.", "The hybrid's gaps of these glasses can miss those of real films by about 2 eV either way. Silica's is 9.9 eV against a measured 8.9 (Afanas'ev and Stesmans, 2000), and MgO's barriers on GaN are 2.3 eV for holes and 0.1 for electrons, against a measured 1.2 and 2.8 (Supardan and colleagues, 2019)."], "against_photoemission": "This very pair wasn't compared. In the check's SiO₂ on GaN, the barrier for holes is within 0.1 eV of the median of 2 series of measurements (whose values span 1.2 eV). Nitrogen moves the valence edge, and this design may miss by another amount.", "quench_ps": 13.8, "partly_crystallised": false, "strongest_bragg_peak_of_the_cations": 0.198, "barriers_ev": {"electrons": 0.917, "holes": 0.588}, "r2scan_gap_at_one_k_point_ev": 1.752, "largest_force_left_ev_angstrom": 0.115, "structure_from_learned_potential": {"lattice_angstrom": [[9.567, 5.524, 0.0], [-9.567, 5.524, 0.0], [0.0, 0.0, 47.021]], "sites_fractional": [["Ga", 0.9943, 0.4933, 0.6003], ["Ga", 0.1679, 0.8302, 0.5933], ["Ga", 0.0095, 0.9909, 0.5958], ["Ga", 0.1671, 0.3282, 0.595], ["Ga", 0.3276, 0.6559, 0.5967], ["Ga", 0.3271, 0.1612, 0.5961], ["Ga", 0.5045, 0.4948, 0.5957], ["Ga", 0.6604, 0.821, 0.5987], ["Ga", 0.512, 0.0013, 0.5951], ["Ga", 0.6615, 0.3315, 0.5984], ["Ga", 0.8324, 0.6717, 0.5986], ["Ga", 0.8181, 0.1504, 0.5955], ["N", 0.1606, 0.6577, 0.5834], ["N", 0.3393, 0.9975, 0.5844], ["N", 0.1648, 0.1635, 0.5814], ["N", 0.3361, 0.4963, 0.5824], ["N", 0.4956, 0.8255, 0.5834], ["N", 0.4975, 0.3258, 0.5821], ["N", 0.6679, 0.6658, 0.5822], ["N", 0.8349, 0.9905, 0.5855], ["N", 0.6682, 0.1733, 0.5811], ["N", 0.8306, 0.5002, 0.5863], ["N", 0.0013, 0.8245, 0.5802], ["N", 0.9922, 0.3246, 0.5855], ["Ga", 0.1654, 0.6646, 0.5416], ["Ga", 0.3347, 0.0005, 0.5415], ["Ga", 0.1667, 0.1665, 0.5407], ["Ga", 0.3346, 0.5, 0.5413], ["Ga", 0.4995, 0.8315, 0.5417], ["Ga", 0.5004, 0.3328, 0.5413], ["Ga", 0.6674, 0.667, 0.5414], ["Ga", 0.8336, 0.9979, 0.5422], ["Ga", 0.6669, 0.1687, 0.5405], ["Ga", 0.8329, 0.5005, 0.5431], ["Ga", 0.9992, 0.8317, 0.5402], ["Ga", 0.9988, 0.3328, 0.5423], ["N", 0.0, 0.5, 0.5279], ["N", 0.1667, 0.8333, 0.5279], ["N", 0.0, 0.0, 0.5279], ["N", 0.1667, 0.3333, 0.5279], ["N", 0.3333, 0.6667, 0.5279], ["N", 0.3333, 0.1667, 0.5279], ["N", 0.5, 0.5, 0.5279], ["N", 0.6667, 0.8333, 0.5279], ["N", 0.5, 0.0, 0.5279], ["N", 0.6667, 0.3333, 0.5279], ["N", 0.8333, 0.6667, 0.5279], ["N", 0.8333, 0.1667, 0.5279], ["Ga", 0.0, 0.5, 0.4862], ["Ga", 0.1667, 0.8333, 0.4862], ["Ga", 0.0, 0.0, 0.4862], ["Ga", 0.1667, 0.3333, 0.4862], ["Ga", 0.3333, 0.6667, 0.4862], ["Ga", 0.3333, 0.1667, 0.4862], ["Ga", 0.5, 0.5, 0.4862], ["Ga", 0.6667, 0.8333, 0.4862], ["Ga", 0.5, 0.0, 0.4862], ["Ga", 0.6667, 0.3333, 0.4862], ["Ga", 0.8333, 0.6667, 0.4862], ["Ga", 0.8333, 0.1667, 0.4862], ["N", 0.1667, 0.6667, 0.4726], ["N", 0.3333, 1.0, 0.4726], ["N", 0.1667, 0.1667, 0.4726], ["N", 0.3333, 0.5, 0.4726], ["N", 0.5, 0.8333, 0.4726], ["N", 0.5, 0.3333, 0.4726], ["N", 0.6667, 0.6667, 0.4726], ["N", 0.8333, 1.0, 0.4726], ["N", 0.6667, 0.1667, 0.4726], ["N", 0.8333, 0.5, 0.4726], ["N", 0.0, 0.8333, 0.4726], ["N", 1.0, 0.3333, 0.4726], ["Ga", 0.1667, 0.6667, 0.431], ["Ga", 0.3333, 1.0, 0.431], ["Ga", 0.1667, 0.1667, 0.431], ["Ga", 0.3333, 0.5, 0.431], ["Ga", 0.5, 0.8333, 0.431], ["Ga", 0.5, 0.3333, 0.431], ["Ga", 0.6667, 0.6667, 0.431], ["Ga", 0.8333, 1.0, 0.431], ["Ga", 0.6667, 0.1667, 0.431], ["Ga", 0.8333, 0.5, 0.431], ["Ga", 0.0, 0.8333, 0.431], ["Ga", 1.0, 0.3333, 0.431], ["N", 0.0, 0.5, 0.4174], ["N", 0.1667, 0.8333, 0.4174], ["N", 0.0, 0.0, 0.4174], ["N", 0.1667, 0.3333, 0.4174], ["N", 0.3333, 0.6667, 0.4174], ["N", 0.3333, 0.1667, 0.4174], ["N", 0.5, 0.5, 0.4174], ["N", 0.6667, 0.8333, 0.4174], ["N", 0.5, 0.0, 0.4174], ["N", 0.6667, 0.3333, 0.4174], ["N", 0.8333, 0.6667, 0.4174], ["N", 0.8333, 0.1667, 0.4174], ["Ga", 0.0, 0.5, 0.3758], ["Ga", 0.1667, 0.8333, 0.3758], ["Ga", 0.0, 0.0, 0.3758], ["Ga", 0.1667, 0.3333, 0.3758], ["Ga", 0.3333, 0.6667, 0.3758], ["Ga", 0.3333, 0.1667, 0.3758], ["Ga", 0.5, 0.5, 0.3758], ["Ga", 0.6667, 0.8333, 0.3758], ["Ga", 0.5, 0.0, 0.3758], ["Ga", 0.6667, 0.3333, 0.3758], ["Ga", 0.8333, 0.6667, 0.3758], ["Ga", 0.8333, 0.1667, 0.3758], ["N", 0.1667, 0.6667, 0.3622], ["N", 0.3333, 1.0, 0.3622], ["N", 0.1667, 0.1667, 0.3622], ["N", 0.3333, 0.5, 0.3622], ["N", 0.5, 0.8333, 0.3622], ["N", 0.5, 0.3333, 0.3622], ["N", 0.6667, 0.6667, 0.3622], ["N", 0.8333, 1.0, 0.3622], ["N", 0.6667, 0.1667, 0.3622], ["N", 0.8333, 0.5, 0.3622], ["N", 0.0, 0.8333, 0.3622], ["N", 1.0, 0.3333, 0.3622], ["H", 0.3333, 1.0, 0.3405], ["H", 0.1667, 0.1667, 0.3405], ["H", 0.3333, 0.5, 0.3405], ["H", 0.5, 0.8333, 0.3405], ["H", 0.6667, 0.6667, 0.3405], ["H", 0.6667, 0.1667, 0.3405], ["H", 0.8333, 0.5, 0.3405], ["H", 0.0, 0.8333, 0.3405], ["H", 1.0, 0.3333, 0.3405], ["Ga", 0.9893, 0.5024, 0.0007], ["Ga", 0.1643, 0.8435, 0.9947], ["Ga", 0.9965, 0.004, 0.9998], ["Ga", 0.1606, 0.3388, 0.0023], ["Ga", 0.3329, 0.6687, 0.9994], ["Ga", 0.3307, 0.1702, 0.0023], ["Ga", 0.4984, 0.5021, 0.0021], ["Ga", 0.6649, 0.8364, 0.0007], ["Ga", 0.4991, 0.0023, 0.0008], ["Ga", 0.661, 0.3352, 0.9997], ["Ga", 0.8303, 0.6685, 0.9993], ["Ga", 0.8255, 0.1681, 0.9988], ["N", 0.1637, 0.6732, 0.0107], ["N", 0.3293, 0.0011, 0.0128], ["N", 0.1639, 0.173, 0.0139], ["N", 0.3291, 0.5002, 0.0141], ["N", 0.497, 0.8336, 0.0137], ["N", 0.4952, 0.334, 0.0153], ["N", 0.6646, 0.6694, 0.0142], ["N", 0.8316, 0.0053, 0.0133], ["N", 0.6641, 0.1701, 0.0148], ["N", 0.8243, 0.502, 0.0149], ["N", 0.9991, 0.8374, 0.0126], ["N", 0.9948, 0.3357, 0.0138], ["Ga", 0.1665, 0.6686, 0.0538], ["Ga", 0.3324, 0.9991, 0.0547], ["Ga", 0.1662, 0.1673, 0.0556], ["Ga", 0.3331, 0.5001, 0.0557], ["Ga", 0.4999, 0.8333, 0.0552], ["Ga", 0.5003, 0.3332, 0.0559], ["Ga", 0.6674, 0.6672, 0.0554], ["Ga", 0.8334, 0.0012, 0.0549], ["Ga", 0.6668, 0.1675, 0.0553], ["Ga", 0.8313, 0.5, 0.0555], ["Ga", 0.0005, 0.8335, 0.0543], ["Ga", 0.9984, 0.333, 0.0554], ["N", 0.0, 0.5, 0.0688], ["N", 0.1667, 0.8333, 0.0688], ["N", 0.0, 0.0, 0.0688], ["N", 0.1667, 0.3333, 0.0688], ["N", 0.3333, 0.6667, 0.0688], ["N", 0.3333, 0.1667, 0.0688], ["N", 0.5, 0.5, 0.0688], ["N", 0.6667, 0.8333, 0.0688], ["N", 0.5, 0.0, 0.0688], ["N", 0.6667, 0.3333, 0.0688], ["N", 0.8333, 0.6667, 0.0688], ["N", 0.8333, 0.1667, 0.0688], ["Ga", 0.0, 0.5, 0.1105], ["Ga", 0.1667, 0.8333, 0.1105], ["Ga", 0.0, 0.0, 0.1105], ["Ga", 0.1667, 0.3333, 0.1105], ["Ga", 0.3333, 0.6667, 0.1105], ["Ga", 0.3333, 0.1667, 0.1105], ["Ga", 0.5, 0.5, 0.1105], ["Ga", 0.6667, 0.8333, 0.1105], ["Ga", 0.5, 0.0, 0.1105], ["Ga", 0.6667, 0.3333, 0.1105], ["Ga", 0.8333, 0.6667, 0.1105], ["Ga", 0.8333, 0.1667, 0.1105], ["N", 0.1667, 0.6667, 0.1241], ["N", 0.3333, 1.0, 0.1241], ["N", 0.1667, 0.1667, 0.1241], ["N", 0.3333, 0.5, 0.1241], ["N", 0.5, 0.8333, 0.1241], ["N", 0.5, 0.3333, 0.1241], ["N", 0.6667, 0.6667, 0.1241], ["N", 0.8333, 1.0, 0.1241], ["N", 0.6667, 0.1667, 0.1241], ["N", 0.8333, 0.5, 0.1241], ["N", 0.0, 0.8333, 0.1241], ["N", 1.0, 0.3333, 0.1241], ["Ga", 0.1667, 0.6667, 0.1657], ["Ga", 0.3333, 1.0, 0.1657], ["Ga", 0.1667, 0.1667, 0.1657], ["Ga", 0.3333, 0.5, 0.1657], ["Ga", 0.5, 0.8333, 0.1657], ["Ga", 0.5, 0.3333, 0.1657], ["Ga", 0.6667, 0.6667, 0.1657], ["Ga", 0.8333, 1.0, 0.1657], ["Ga", 0.6667, 0.1667, 0.1657], ["Ga", 0.8333, 0.5, 0.1657], ["Ga", 0.0, 0.8333, 0.1657], ["Ga", 1.0, 0.3333, 0.1657], ["N", 0.0, 0.5, 0.1793], ["N", 0.1667, 0.8333, 0.1793], ["N", 0.0, 0.0, 0.1793], ["N", 0.1667, 0.3333, 0.1793], ["N", 0.3333, 0.6667, 0.1793], ["N", 0.3333, 0.1667, 0.1793], ["N", 0.5, 0.5, 0.1793], ["N", 0.6667, 0.8333, 0.1793], ["N", 0.5, 0.0, 0.1793], ["N", 0.6667, 0.3333, 0.1793], ["N", 0.8333, 0.6667, 0.1793], ["N", 0.8333, 0.1667, 0.1793], ["Ga", 0.0, 0.5, 0.2209], ["Ga", 0.1667, 0.8333, 0.2209], ["Ga", 0.0, 0.0, 0.2209], ["Ga", 0.1667, 0.3333, 0.2209], ["Ga", 0.3333, 0.6667, 0.2209], ["Ga", 0.3333, 0.1667, 0.2209], ["Ga", 0.5, 0.5, 0.2209], ["Ga", 0.6667, 0.8333, 0.2209], ["Ga", 0.5, 0.0, 0.2209], ["Ga", 0.6667, 0.3333, 0.2209], ["Ga", 0.8333, 0.6667, 0.2209], ["Ga", 0.8333, 0.1667, 0.2209], ["N", 0.1667, 0.6667, 0.2346], ["N", 0.3333, 1.0, 0.2346], ["N", 0.1667, 0.1667, 0.2346], ["N", 0.3333, 0.5, 0.2346], ["N", 0.5, 0.8333, 0.2346], ["N", 0.5, 0.3333, 0.2346], ["N", 0.6667, 0.6667, 0.2346], ["N", 0.8333, 1.0, 0.2346], ["N", 0.6667, 0.1667, 0.2346], ["N", 0.8333, 0.5, 0.2346], ["N", 0.0, 0.8333, 0.2346], ["N", 1.0, 0.3333, 0.2346], ["H", 0.3333, 1.0, 0.2562], ["H", 0.1667, 0.1667, 0.2562], ["H", 0.3333, 0.5, 0.2562], ["H", 0.5, 0.8333, 0.2562], ["H", 0.6667, 0.6667, 0.2562], ["H", 0.6667, 0.1667, 0.2562], ["H", 0.8333, 0.5, 0.2562], ["H", 0.0, 0.8333, 0.2562], ["H", 1.0, 0.3333, 0.2562], ["Si", 0.9541, 0.7963, 0.883], ["O", 0.4546, 0.2568, 0.7464], ["Si", 0.9489, 0.3418, 0.9463], ["O", 0.3576, 0.6366, 0.9624], ["Si", 0.6769, 0.2933, 0.6714], ["O", 0.3067, 0.5004, 0.9136], ["O", 0.5797, 0.6485, 0.9119], ["O", 0.8899, 0.0956, 0.7675], ["N", 0.5332, 0.738, 0.8435], ["O", 0.1962, 0.3368, 0.6332], ["O", 0.9642, 0.9681, 0.7283], ["Si", 0.8276, 0.5609, 0.8364], ["O", 0.1545, 0.7835, 0.6407], ["Si", 0.7067, 0.5513, 0.7025], ["N", 0.7684, 0.9143, 0.8605], ["O", 0.9929, 0.513, 0.6993], ["O", 0.6255, 0.2864, 0.6381], ["Ti", 0.2841, 0.5278, 0.7647], ["Ti", 0.6463, 0.4238, 0.7585], ["O", 0.8121, 0.5021, 0.9066], ["N", 0.926, 0.4669, 0.9627], ["Ti", 0.6398, 0.7332, 0.7762], ["O", 0.0382, 0.7785, 0.7579], ["N", 0.8442, 0.8251, 0.9058], ["Ti", 0.934, 0.5929, 0.9373], ["N", 0.0415, 0.956, 0.8649], ["Si", 0.2121, 0.0827, 0.8772], ["O", 0.5309, 0.0107, 0.9627], ["O", 0.4985, 0.5009, 0.8719], ["O", 0.9791, 0.0986, 0.8249], ["N", 0.8841, 0.7724, 0.6341], ["N", 0.1507, 0.6397, 0.9325], ["O", 0.745, 0.2424, 0.8656], ["N", 0.9529, 0.5314, 0.8521], ["O", 0.3254, 0.0311, 0.8699], ["N", 0.5217, 0.2205, 0.6883], ["N", 0.4062, 0.5096, 0.6717], ["O", 0.2603, 0.3528, 0.7749], ["O", 0.734, 0.4615, 0.6783], ["Si", 0.8438, 0.9987, 0.7396], ["O", 0.7603, 0.8521, 0.8027], ["N", 0.7011, 0.6826, 0.6838], ["O", 0.3254, 0.2781, 0.6999], ["O", 0.629, 0.1626, 0.9152], ["Ti", 0.7286, 0.7265, 0.94], ["O", 0.023, 0.878, 0.6789], ["N", 0.4497, 0.6688, 0.7849], ["N", 0.6646, 0.0492, 0.8192], ["O", 0.3206, 0.1883, 0.9603], ["Ti", 0.7062, 0.2481, 0.8188], ["O", 0.8247, 0.0978, 0.7171], ["O", 0.6244, 0.9838, 0.6804], ["O", 0.117, 0.3903, 0.9552], ["Si", 0.252, 0.4707, 0.6529], ["O", 0.128, 0.9909, 0.6256], ["N", 0.8145, 0.2604, 0.6749], ["N", 0.6035, 0.2873, 0.9607], ["O", 0.6252, 0.5561, 0.7744], ["Si", 0.3746, 0.9173, 0.8774], ["O", 0.2521, 0.5453, 0.8255], ["O", 0.0208, 0.8751, 0.807], ["Ti", 0.1086, 0.9421, 0.738], ["N", 0.8257, 0.694, 0.8569], ["Ti", 0.4682, 0.3305, 0.6562], ["Si", 0.3998, 0.1871, 0.7128], ["Si", 0.392, 0.4493, 0.7059], ["Si", 0.2742, 0.748, 0.6544], ["O", 0.957, 0.3632, 0.9115], ["O", 0.6969, 0.8321, 0.9624], ["N", 0.3115, 0.5119, 0.7259], ["Si", 0.6434, 0.1606, 0.9498], ["Ti", 0.8514, 0.112, 0.8036], ["N", 0.1742, 0.8964, 0.9539], ["Ti", 0.1534, 0.6359, 0.8368], ["Ti", 0.4549, 0.355, 0.8415], ["N", 0.5661, 0.503, 0.6336], ["O", 0.5118, 0.4759, 0.9639], ["O", 0.4445, 0.4808, 0.8207], ["O", 0.6598, 0.0367, 0.6246], ["O", 0.1825, 0.0637, 0.767], ["O", 0.8693, 0.0331, 0.6655], ["N", 0.5494, 0.9713, 0.8721], ["Si", 0.6226, 0.9183, 0.8452], ["Si", 0.024, 0.7422, 0.7923], ["O", 0.0371, 0.0437, 0.962], ["N", 0.6162, 0.7856, 0.6407], ["Ti", 0.8437, 0.8483, 0.6663], ["Si", 0.1976, 0.8063, 0.9265], ["Si", 0.5809, 0.9169, 0.6491], ["O", 0.4203, 0.8872, 0.6447], ["O", 0.1573, 0.5789, 0.7513], ["Si", 0.2369, 0.5503, 0.9395], ["O", 0.3544, 0.2074, 0.6341], ["N", 0.2797, 0.6184, 0.6362], ["Si", 0.9707, 0.4184, 0.6711], ["O", 0.8677, 0.6102, 0.8031], ["O", 0.2619, 0.7228, 0.6883], ["Ti", 0.9171, 0.9131, 0.83], ["N", 0.8386, 0.6684, 0.9587], ["O", 0.8761, 0.2895, 0.8093], ["N", 0.8112, 0.1914, 0.9588], ["N", 0.1488, 0.0825, 0.9103], ["Si", 0.1659, 0.0485, 0.9447], ["O", 0.0564, 0.7657, 0.9031], ["O", 0.2911, 0.2354, 0.8611], ["O", 0.5475, 0.4842, 0.7169], ["Ti", 0.9178, 0.008, 0.8929], ["Si", 0.4451, 0.4914, 0.9049], ["Ti", 0.3215, 0.2304, 0.7776], ["Si", 0.4182, 0.6151, 0.8203], ["Si", 0.6829, 0.1107, 0.8888], ["O", 0.2763, 0.0275, 0.7174], ["Si", 0.4817, 0.328, 0.9498], ["O", 0.7032, 0.8472, 0.745], ["O", 0.6716, 0.4125, 0.8376], ["O", 0.1254, 0.4225, 0.6774], ["Ti", 0.6647, 0.7168, 0.872], ["Ti", 0.8735, 0.4147, 0.8837], ["O", 0.3461, 0.8982, 0.9114], ["Si", 0.0561, 0.856, 0.6463], ["O", 0.278, 0.7729, 0.8614], ["O", 0.4081, 0.2321, 0.81], ["O", 0.9729, 0.4754, 0.6397], ["O", 0.7789, 0.5332, 0.7313], ["Si", 0.7909, 0.0982, 0.684], ["O", 0.6762, 0.3169, 0.784], ["O", 0.4535, 0.3568, 0.9171], ["N", 0.1472, 0.7177, 0.8059], ["Si", 0.5739, 0.6264, 0.6564], ["O", 0.8113, 0.089, 0.8999], ["Ti", 0.1709, 0.5703, 0.7132]]}, "structure_after_r2scan": {"lattice_angstrom": [[9.567, 5.524, 0.0], [-9.567, 5.524, 0.0], [0.0, 0.0, 47.021]], "sites_fractional": [["Ga", 0.9954, 0.4935, 0.6001], ["Ga", 0.1696, 0.8306, 0.5932], ["Ga", 0.0108, 0.9915, 0.5955], ["Ga", 0.1684, 0.3291, 0.5952], ["Ga", 0.3292, 0.6561, 0.5968], ["Ga", 0.3274, 0.1608, 0.5967], ["Ga", 0.5066, 0.4951, 0.5961], ["Ga", 0.6625, 0.8219, 0.5987], ["Ga", 0.5131, 0.0015, 0.5954], ["Ga", 0.6624, 0.3311, 0.5988], ["Ga", 0.8337, 0.6722, 0.5988], ["Ga", 0.8199, 0.1512, 0.5958], ["N", 0.1621, 0.658, 0.5834], ["N", 0.3408, 0.9982, 0.5844], ["N", 0.1666, 0.1647, 0.5814], ["N", 0.3375, 0.4967, 0.5825], ["N", 0.4978, 0.8266, 0.5835], ["N", 0.4985, 0.3259, 0.5824], ["N", 0.6692, 0.6662, 0.5823], ["N", 0.8363, 0.9908, 0.5853], ["N", 0.669, 0.1732, 0.5812], ["N", 0.8316, 0.5001, 0.5863], ["N", 0.0027, 0.8249, 0.5802], ["N", 0.9937, 0.3252, 0.5854], ["Ga", 0.1655, 0.6645, 0.5417], ["Ga", 0.3351, 0.0009, 0.5416], ["Ga", 0.1671, 0.1668, 0.5408], ["Ga", 0.3349, 0.5001, 0.5414], ["Ga", 0.4998, 0.8318, 0.5418], ["Ga", 0.5005, 0.3327, 0.5416], ["Ga", 0.6676, 0.6671, 0.5415], ["Ga", 0.8337, 0.9979, 0.5422], ["Ga", 0.667, 0.1689, 0.5406], ["Ga", 0.8329, 0.5005, 0.5433], ["Ga", 0.9992, 0.8316, 0.5402], ["Ga", 0.9988, 0.3327, 0.5424], ["N", 0.0, 0.5, 0.5279], ["N", 0.1667, 0.8333, 0.5279], ["N", 0.0, 0.0, 0.5279], ["N", 0.1667, 0.3333, 0.5279], ["N", 0.3333, 0.6667, 0.5279], ["N", 0.3333, 0.1667, 0.5279], ["N", 0.5, 0.5, 0.5279], ["N", 0.6667, 0.8333, 0.5279], ["N", 0.5, 0.0, 0.5279], ["N", 0.6667, 0.3333, 0.5279], ["N", 0.8333, 0.6667, 0.5279], ["N", 0.8333, 0.1667, 0.5279], ["Ga", 0.0, 0.5, 0.4862], ["Ga", 0.1667, 0.8333, 0.4862], ["Ga", 0.0, 0.0, 0.4862], ["Ga", 0.1667, 0.3333, 0.4862], ["Ga", 0.3333, 0.6667, 0.4862], ["Ga", 0.3333, 0.1667, 0.4862], ["Ga", 0.5, 0.5, 0.4862], ["Ga", 0.6667, 0.8333, 0.4862], ["Ga", 0.5, 0.0, 0.4862], ["Ga", 0.6667, 0.3333, 0.4862], ["Ga", 0.8333, 0.6667, 0.4862], ["Ga", 0.8333, 0.1667, 0.4862], ["N", 0.1667, 0.6667, 0.4726], ["N", 0.3333, 1.0, 0.4726], ["N", 0.1667, 0.1667, 0.4726], ["N", 0.3333, 0.5, 0.4726], ["N", 0.5, 0.8333, 0.4726], ["N", 0.5, 0.3333, 0.4726], ["N", 0.6667, 0.6667, 0.4726], ["N", 0.8333, 1.0, 0.4726], ["N", 0.6667, 0.1667, 0.4726], ["N", 0.8333, 0.5, 0.4726], ["N", 0.0, 0.8333, 0.4726], ["N", 1.0, 0.3333, 0.4726], ["Ga", 0.1667, 0.6667, 0.431], ["Ga", 0.3333, 1.0, 0.431], ["Ga", 0.1667, 0.1667, 0.431], ["Ga", 0.3333, 0.5, 0.431], ["Ga", 0.5, 0.8333, 0.431], ["Ga", 0.5, 0.3333, 0.431], ["Ga", 0.6667, 0.6667, 0.431], ["Ga", 0.8333, 1.0, 0.431], ["Ga", 0.6667, 0.1667, 0.431], ["Ga", 0.8333, 0.5, 0.431], ["Ga", 0.0, 0.8333, 0.431], ["Ga", 1.0, 0.3333, 0.431], ["N", 0.0, 0.5, 0.4174], ["N", 0.1667, 0.8333, 0.4174], ["N", 0.0, 0.0, 0.4174], ["N", 0.1667, 0.3333, 0.4174], ["N", 0.3333, 0.6667, 0.4174], ["N", 0.3333, 0.1667, 0.4174], ["N", 0.5, 0.5, 0.4174], ["N", 0.6667, 0.8333, 0.4174], ["N", 0.5, 0.0, 0.4174], ["N", 0.6667, 0.3333, 0.4174], ["N", 0.8333, 0.6667, 0.4174], ["N", 0.8333, 0.1667, 0.4174], ["Ga", 0.0, 0.5, 0.3758], ["Ga", 0.1667, 0.8333, 0.3758], ["Ga", 0.0, 0.0, 0.3758], ["Ga", 0.1667, 0.3333, 0.3758], ["Ga", 0.3333, 0.6667, 0.3758], ["Ga", 0.3333, 0.1667, 0.3758], ["Ga", 0.5, 0.5, 0.3758], ["Ga", 0.6667, 0.8333, 0.3758], ["Ga", 0.5, 0.0, 0.3758], ["Ga", 0.6667, 0.3333, 0.3758], ["Ga", 0.8333, 0.6667, 0.3758], ["Ga", 0.8333, 0.1667, 0.3758], ["N", 0.1667, 0.6667, 0.3622], ["N", 0.3333, 1.0, 0.3622], ["N", 0.1667, 0.1667, 0.3622], ["N", 0.3333, 0.5, 0.3622], ["N", 0.5, 0.8333, 0.3622], ["N", 0.5, 0.3333, 0.3622], ["N", 0.6667, 0.6667, 0.3622], ["N", 0.8333, 1.0, 0.3622], ["N", 0.6667, 0.1667, 0.3622], ["N", 0.8333, 0.5, 0.3622], ["N", 0.0, 0.8333, 0.3622], ["N", 1.0, 0.3333, 0.3622], ["H", 0.3333, 1.0, 0.3405], ["H", 0.1667, 0.1667, 0.3405], ["H", 0.3333, 0.5, 0.3405], ["H", 0.5, 0.8333, 0.3405], ["H", 0.6667, 0.6667, 0.3405], ["H", 0.6667, 0.1667, 0.3405], ["H", 0.8333, 0.5, 0.3405], ["H", 0.0, 0.8333, 0.3405], ["H", 1.0, 0.3333, 0.3405], ["Ga", 0.9919, 0.503, 0.0008], ["Ga", 0.1674, 0.8434, 0.9949], ["Ga", 0.9995, 0.0046, 0.9996], ["Ga", 0.1638, 0.3413, 0.0013], ["Ga", 0.336, 0.6696, 0.9997], ["Ga", 0.3327, 0.1707, 0.0023], ["Ga", 0.4987, 0.5012, 0.002], ["Ga", 0.6675, 0.8376, 0.0004], ["Ga", 0.5027, 0.0037, 0.0005], ["Ga", 0.6623, 0.3345, 0.9999], ["Ga", 0.8326, 0.6691, 0.9992], ["Ga", 0.8296, 0.1702, 0.9991], ["N", 0.1665, 0.6738, 0.0108], ["N", 0.3324, 0.0021, 0.0126], ["N", 0.1663, 0.1744, 0.0135], ["N", 0.3312, 0.5011, 0.0143], ["N", 0.5002, 0.8353, 0.0137], ["N", 0.4972, 0.3339, 0.0154], ["N", 0.6661, 0.6695, 0.0138], ["N", 0.8348, 0.0062, 0.0132], ["N", 0.667, 0.1709, 0.0149], ["N", 0.8265, 0.5022, 0.0146], ["N", 0.0019, 0.8379, 0.0126], ["N", 0.998, 0.3372, 0.0138], ["Ga", 0.1669, 0.6688, 0.0539], ["Ga", 0.3328, 0.9992, 0.0546], ["Ga", 0.1664, 0.1678, 0.0553], ["Ga", 0.333, 0.4999, 0.0556], ["Ga", 0.5004, 0.8337, 0.0551], ["Ga", 0.5004, 0.3333, 0.056], ["Ga", 0.6675, 0.6673, 0.0551], ["Ga", 0.8338, 0.0013, 0.0548], ["Ga", 0.667, 0.1676, 0.0554], ["Ga", 0.8316, 0.5001, 0.0554], ["Ga", 0.0008, 0.8336, 0.0542], ["Ga", 0.9991, 0.3333, 0.0553], ["N", 0.0, 0.5, 0.0688], ["N", 0.1667, 0.8333, 0.0688], ["N", 0.0, 0.0, 0.0688], ["N", 0.1667, 0.3333, 0.0688], ["N", 0.3333, 0.6667, 0.0688], ["N", 0.3333, 0.1667, 0.0688], ["N", 0.5, 0.5, 0.0688], ["N", 0.6667, 0.8333, 0.0688], ["N", 0.5, 0.0, 0.0688], ["N", 0.6667, 0.3333, 0.0688], ["N", 0.8333, 0.6667, 0.0688], ["N", 0.8333, 0.1667, 0.0688], ["Ga", 0.0, 0.5, 0.1105], ["Ga", 0.1667, 0.8333, 0.1105], ["Ga", 0.0, 0.0, 0.1105], ["Ga", 0.1667, 0.3333, 0.1105], ["Ga", 0.3333, 0.6667, 0.1105], ["Ga", 0.3333, 0.1667, 0.1105], ["Ga", 0.5, 0.5, 0.1105], ["Ga", 0.6667, 0.8333, 0.1105], ["Ga", 0.5, 0.0, 0.1105], ["Ga", 0.6667, 0.3333, 0.1105], ["Ga", 0.8333, 0.6667, 0.1105], ["Ga", 0.8333, 0.1667, 0.1105], ["N", 0.1667, 0.6667, 0.1241], ["N", 0.3333, 1.0, 0.1241], ["N", 0.1667, 0.1667, 0.1241], ["N", 0.3333, 0.5, 0.1241], ["N", 0.5, 0.8333, 0.1241], ["N", 0.5, 0.3333, 0.1241], ["N", 0.6667, 0.6667, 0.1241], ["N", 0.8333, 1.0, 0.1241], ["N", 0.6667, 0.1667, 0.1241], ["N", 0.8333, 0.5, 0.1241], ["N", 0.0, 0.8333, 0.1241], ["N", 1.0, 0.3333, 0.1241], ["Ga", 0.1667, 0.6667, 0.1657], ["Ga", 0.3333, 1.0, 0.1657], ["Ga", 0.1667, 0.1667, 0.1657], ["Ga", 0.3333, 0.5, 0.1657], ["Ga", 0.5, 0.8333, 0.1657], ["Ga", 0.5, 0.3333, 0.1657], ["Ga", 0.6667, 0.6667, 0.1657], ["Ga", 0.8333, 1.0, 0.1657], ["Ga", 0.6667, 0.1667, 0.1657], ["Ga", 0.8333, 0.5, 0.1657], ["Ga", 0.0, 0.8333, 0.1657], ["Ga", 1.0, 0.3333, 0.1657], ["N", 0.0, 0.5, 0.1793], ["N", 0.1667, 0.8333, 0.1793], ["N", 0.0, 0.0, 0.1793], ["N", 0.1667, 0.3333, 0.1793], ["N", 0.3333, 0.6667, 0.1793], ["N", 0.3333, 0.1667, 0.1793], ["N", 0.5, 0.5, 0.1793], ["N", 0.6667, 0.8333, 0.1793], ["N", 0.5, 0.0, 0.1793], ["N", 0.6667, 0.3333, 0.1793], ["N", 0.8333, 0.6667, 0.1793], ["N", 0.8333, 0.1667, 0.1793], ["Ga", 0.0, 0.5, 0.2209], ["Ga", 0.1667, 0.8333, 0.2209], ["Ga", 0.0, 0.0, 0.2209], ["Ga", 0.1667, 0.3333, 0.2209], ["Ga", 0.3333, 0.6667, 0.2209], ["Ga", 0.3333, 0.1667, 0.2209], ["Ga", 0.5, 0.5, 0.2209], ["Ga", 0.6667, 0.8333, 0.2209], ["Ga", 0.5, 0.0, 0.2209], ["Ga", 0.6667, 0.3333, 0.2209], ["Ga", 0.8333, 0.6667, 0.2209], ["Ga", 0.8333, 0.1667, 0.2209], ["N", 0.1667, 0.6667, 0.2346], ["N", 0.3333, 1.0, 0.2346], ["N", 0.1667, 0.1667, 0.2346], ["N", 0.3333, 0.5, 0.2346], ["N", 0.5, 0.8333, 0.2346], ["N", 0.5, 0.3333, 0.2346], ["N", 0.6667, 0.6667, 0.2346], ["N", 0.8333, 1.0, 0.2346], ["N", 0.6667, 0.1667, 0.2346], ["N", 0.8333, 0.5, 0.2346], ["N", 0.0, 0.8333, 0.2346], ["N", 1.0, 0.3333, 0.2346], ["H", 0.3333, 1.0, 0.2562], ["H", 0.1667, 0.1667, 0.2562], ["H", 0.3333, 0.5, 0.2562], ["H", 0.5, 0.8333, 0.2562], ["H", 0.6667, 0.6667, 0.2562], ["H", 0.6667, 0.1667, 0.2562], ["H", 0.8333, 0.5, 0.2562], ["H", 0.0, 0.8333, 0.2562], ["H", 1.0, 0.3333, 0.2562], ["Si", 0.9703, 0.8022, 0.8823], ["O", 0.4623, 0.2645, 0.7472], ["Si", 0.9608, 0.3474, 0.9463], ["O", 0.3675, 0.642, 0.9629], ["Si", 0.6801, 0.2967, 0.6715], ["O", 0.3228, 0.5036, 0.9143], ["O", 0.598, 0.6498, 0.9126], ["O", 0.9048, 0.1003, 0.767], ["N", 0.5523, 0.7443, 0.8436], ["O", 0.1982, 0.3389, 0.6333], ["O", 0.9697, 0.9682, 0.7274], ["Si", 0.8422, 0.565, 0.8366], ["O", 0.1597, 0.7864, 0.6401], ["Si", 0.7107, 0.5533, 0.7028], ["N", 0.7865, 0.9212, 0.86], ["O", 0.0003, 0.5205, 0.6987], ["O", 0.6283, 0.288, 0.6382], ["Ti", 0.2964, 0.5404, 0.7647], ["Ti", 0.6578, 0.4268, 0.7597], ["O", 0.8293, 0.5072, 0.9065], ["N", 0.9399, 0.475, 0.9622], ["Ti", 0.6539, 0.7391, 0.7769], ["O", 0.05, 0.7854, 0.7584], ["N", 0.8596, 0.8317, 0.9049], ["Ti", 0.9451, 0.6017, 0.9375], ["N", 0.0587, 0.9617, 0.8646], ["Si", 0.2272, 0.0893, 0.8774], ["O", 0.5407, 0.0146, 0.9627], ["O", 0.5134, 0.5072, 0.8723], ["O", 0.9981, 0.1064, 0.8245], ["N", 0.8886, 0.7742, 0.6341], ["N", 0.1624, 0.6386, 0.9311], ["O", 0.7615, 0.2466, 0.8659], ["N", 0.9687, 0.5356, 0.8519], ["O", 0.3455, 0.0437, 0.8707], ["N", 0.5246, 0.2261, 0.6885], ["N", 0.4105, 0.5096, 0.6714], ["O", 0.2728, 0.3679, 0.7755], ["O", 0.7389, 0.4649, 0.6784], ["Si", 0.8515, 0.001, 0.7395], ["O", 0.7788, 0.8603, 0.8025], ["N", 0.7074, 0.6854, 0.6836], ["O", 0.3295, 0.2824, 0.7009], ["O", 0.642, 0.1676, 0.9152], ["Ti", 0.748, 0.7441, 0.9396], ["O", 0.0296, 0.8831, 0.6779], ["N", 0.4635, 0.6755, 0.7854], ["N", 0.6847, 0.0571, 0.8194], ["O", 0.3244, 0.182, 0.96], ["Ti", 0.7249, 0.2536, 0.8194], ["O", 0.8266, 0.0979, 0.7174], ["O", 0.6272, 0.987, 0.6804], ["O", 0.1288, 0.394, 0.956], ["Si", 0.2555, 0.4727, 0.6531], ["O", 0.1327, 0.9929, 0.6248], ["N", 0.8182, 0.2636, 0.6756], ["N", 0.61, 0.2896, 0.9607], ["O", 0.6356, 0.5594, 0.7751], ["Si", 0.3903, 0.9255, 0.8775], ["O", 0.2686, 0.5509, 0.8271], ["O", 0.0382, 0.8779, 0.8078], ["Ti", 0.1175, 0.952, 0.74], ["N", 0.8415, 0.6983, 0.8569], ["Ti", 0.4681, 0.3339, 0.6571], ["Si", 0.4057, 0.1934, 0.7139], ["Si", 0.3963, 0.4539, 0.7061], ["Si", 0.2805, 0.7526, 0.6541], ["O", 0.9721, 0.3639, 0.9114], ["O", 0.7053, 0.8405, 0.9623], ["N", 0.3177, 0.5202, 0.7256], ["Si", 0.6527, 0.165, 0.9499], ["Ti", 0.8701, 0.1195, 0.8034], ["N", 0.1773, 0.8902, 0.9535], ["Ti", 0.1691, 0.6415, 0.8369], ["Ti", 0.4685, 0.3604, 0.8421], ["N", 0.5711, 0.5053, 0.6337], ["O", 0.5001, 0.465, 0.9641], ["O", 0.4629, 0.488, 0.8209], ["O", 0.6672, 0.0404, 0.6247], ["O", 0.1851, 0.0769, 0.7682], ["O", 0.8724, 0.0354, 0.6659], ["N", 0.5643, 0.9764, 0.8722], ["Si", 0.6394, 0.9243, 0.8454], ["Si", 0.0373, 0.7446, 0.7926], ["O", 0.0406, 0.0369, 0.9616], ["N", 0.6205, 0.7882, 0.6407], ["Ti", 0.8512, 0.8522, 0.6671], ["Si", 0.209, 0.8053, 0.9261], ["Si", 0.5871, 0.9209, 0.649], ["O", 0.4263, 0.8911, 0.6436], ["O", 0.1707, 0.5935, 0.7509], ["Si", 0.2502, 0.5533, 0.9397], ["O", 0.357, 0.2103, 0.6347], ["N", 0.2834, 0.6206, 0.6365], ["Si", 0.9751, 0.421, 0.6712], ["O", 0.8803, 0.613, 0.8031], ["O", 0.271, 0.7322, 0.688], ["Ti", 0.9349, 0.921, 0.83], ["N", 0.8429, 0.6708, 0.9585], ["O", 0.8941, 0.2971, 0.8091], ["N", 0.8213, 0.199, 0.9591], ["N", 0.1578, 0.0843, 0.9103], ["Si", 0.1708, 0.0441, 0.9444], ["O", 0.0691, 0.7685, 0.9026], ["O", 0.3035, 0.243, 0.8617], ["O", 0.5521, 0.4901, 0.7166], ["Ti", 0.9343, 0.0156, 0.8925], ["Si", 0.4608, 0.4943, 0.9054], ["Ti", 0.3306, 0.242, 0.7783], ["Si", 0.4336, 0.6202, 0.8211], ["Si", 0.6973, 0.1149, 0.8892], ["O", 0.2831, 0.0339, 0.719], ["Si", 0.484, 0.3241, 0.9498], ["O", 0.7115, 0.8499, 0.7453], ["O", 0.6865, 0.4167, 0.8382], ["O", 0.1301, 0.4255, 0.6777], ["Ti", 0.6819, 0.7216, 0.8722], ["Ti", 0.8906, 0.4192, 0.8839], ["O", 0.3579, 0.9017, 0.9114], ["Si", 0.0606, 0.8586, 0.6455], ["O", 0.2918, 0.7846, 0.8606], ["O", 0.4165, 0.2383, 0.8102], ["O", 0.9755, 0.4744, 0.6395], ["O", 0.7839, 0.5348, 0.7313], ["Si", 0.7938, 0.1008, 0.6844], ["O", 0.6873, 0.3189, 0.7846], ["O", 0.4641, 0.3556, 0.9167], ["N", 0.1603, 0.7162, 0.8053], ["Si", 0.5796, 0.6294, 0.6564], ["O", 0.8229, 0.0893, 0.9006], ["Ti", 0.178, 0.5796, 0.7131]]}, "definitions": "The barrier for holes is the channel's valence edge less the insulator's, and that for electrons is the insulator's conduction edge less the channel's. By our own rule, the glass's valence edge passes over one filled level for every 20 anions, which in oxides usually puts it 0.2 to 0.7 eV under the highest, and with nitrogen can put it further. Its conduction edge passes over up to as many empty levels that are spread over fewer than ten atoms.", "run_times": ["r²SCAN and HSE06 on the channel's crystal (4 atoms): 11 s on 16 vCPUs (Intel Xeon).", "melt, quench and vibrations of the glass with PET-MAD, 6 runs (115 atoms): 2,251 to 2,947 s each on 4 vCPUs (AMD EPYC).", "r²SCAN relaxation of the glass in the DFT code, 6 runs (115 atoms): 205 to 795 s each on 16 vCPUs (AMD EPYC, Intel Xeon).", "levels of the glass in the DFT code, once with HSE06 and twice with dielectric-dependent PBE0, 6 runs (115 atoms): 289 to 1,061 s each on 16 vCPUs (AMD EPYC, Intel Xeon).", "melt and quench of the insulator on the channel with PET-MAD, 10 runs (299 atoms): 1,010 to 1,672 s each on 16 vCPUs (AMD EPYC, Intel Xeon).", "r²SCAN relaxation of the stack in the DFT code, 10 runs (389 atoms): 369 to 965 s each on 16 vCPUs (AMD EPYC, Intel Xeon)."]}